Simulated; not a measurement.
{"formula": "Ba4YNp3O12", "space_group": "C2/m", "property": "Mössbauer parameters", "of": {"nucleus": "237Np"}, "method": {"name": "r²SCAN", "program": "dft", "known_error": "In our tests its isomer shifts missed 6 measured ones by 6 mm/s on average, of a range of 92."}, "notes": ["The parameters are for atoms at rest. They are calculated with harder PAW data than usual. Velocities are for the γ ray of 59.54 keV. They are calculated without the U, on the structure and in the magnetic order that r²SCAN+U gave. The coupling is eQVzz, for the ground level's tabulated quadrupole moment Q of +3886 mb (Stone, IAEA, INDC(NDS)-0833, 2021). A site's number counts its element's sites in the structure's order.", "The isomer shift is against NpAl₂, from the density at the nucleus by a straight line that is fitted to the measured shifts of 6 sites. So few sites, of which only one is in a metal, make the known error itself unsure. The one of Np(VI) was missed by 16 mm/s when it was left out of the fit. We haven't compared this nucleus's calculated couplings with measured ones.", "Spin–orbit coupling is left out, which can move the gradients at and beside Np. In our tests it moved some heavy elements' by next to nothing, and Bi's in Bi₂Se₃ by over half.", "The gradients are those of the magnetic state, whose order, uneven filling of the orbitals or slight distortion can give a site a gradient or an asymmetry that the structure's symmetry forbids.", "The remaining notes are on the crystal's structure and ground state.", "The ground state's moments on neptunium are the spins alone, without the orbital moments that spin–orbit coupling brings. The real moments on neptunium, and their order, may be quite different, or they may vanish.", "With spin–orbit coupling a gap in r²SCAN+U is usually too narrow, so it needn't be nearer the real one than the gap without.", "r²SCAN+U can choose the wrong magnetic order, or give one to a crystal that really has none.", "With a U, an order of the f orbitals can distort a crystal far more than it really does."], "caution": "The crystal's structure or ground state is in some doubt; see the notes after the results.", "values": {"sites": {"Np1": {"isomer_shift_mm_per_s": -37, "quadrupole_coupling_mm_per_s": null}, "Np2": {"isomer_shift_mm_per_s": -11, "quadrupole_coupling_mm_per_s": null}}, "mean_isomer_shift_mm_per_s": -20}, "structure": {"cell": {"a": 8.696, "b": 12.462, "c": 7.591, "beta": 124.82}, "sites": [["Ba", "2a", 0, 0, 0], ["Ba", "2b", 0, 0.5, 0], ["Ba", "4f", 0.25, 0.25, 0.5], ["Y", "2c", 0, 0, 0.5], ["Np", "2d", 0, 0.5, 0.5], ["Np", "4e", 0.25, 0.25, 0], ["O", "4g", 0, 0.2148, 0], ["O", "4i", 0.2289, 0, 0.434], ["O", "8j", 0.0848, 0.3775, 0.7418], ["O", "8j", 0.1611, 0.1279, 0.7496]], "relaxed_in": "r²SCAN+U (U = 1 eV on Np)", "starting_structure": "a calculated one from the Alexandria database"}, "ground_state": {"method": "r²SCAN+U", "program": "dft", "energy_above_hull_meV_per_atom": 22, "magnetic_order": "antiferromagnetic"}, "notes_on_the_results": {"notes": ["At Np1 the calculation gives a quadrupole coupling eQVzz of +28.27 mm/s, from Vzz = +14.4 at 48° to its shortest bond (to O) and η = 0.32, with Vzz in 10²¹ V/m².", "At Np2 the calculation gives a quadrupole coupling eQVzz of +26.84 mm/s, from Vzz = +13.7 towards a neighbouring O and η = 0.33, with Vzz in 10²¹ V/m².", "No quadrupole coupling is given as a value, since the f shell may be partly filled, and this calculation can't be relied on for which of its orbitals are filled.", "No hyperfine field is given, since at Np it usually comes mostly from the 5f electrons' orbital moment, which needs spin–orbit coupling.", "The remaining notes are on the crystal's structure and ground state.", "The crystal's relaxation began in space group Im-3m with 20 atoms in the primitive cell, and didn't keep that symmetry.", "The electrons with a U may settle in several states, and this is the lowest that a search found in this cell.", "The ground state's band edges weren't searched for again with spin–orbit coupling, so its gap with that may be too wide."]}, "run_times": {"this_property": ["r²SCAN single point, 2 runs (40 atoms, spin-polarised): 1.9 min (16 k-points) and 4.8 min (54 k-points) on 16 vCPUs (Intel Xeon).", "r²SCAN single point with electric field gradients (40 atoms, 54 k-points, spin-polarised, 800 eV cutoff): 8.3 min on 16 vCPUs (Intel Xeon).", "Together these used 4.0 vCPU-hours."]}}